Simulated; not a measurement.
{"case": "Al in place of Si at the interface of CoSi₂(001) on Si(001), with half a plane of Co", "method": "The results below are calculated by density functional theory, and not measured. Each follows the name of its functional. The learned potential PET-MAD relaxed 228 starting structures. From its lowest and displacements of the best, r²SCAN in our DFT code (PAW, 500 eV, Gaussian smearing of 0.1 eV) relaxed 21 to 0.02 eV/Å on a shifted 3×3 k-mesh, and gave the listed sites' values on 6×6. The slab has a dipole correction. Its two ends are held, at the distance that PET-MAD's relaxation or else the clean cell gave, unless r²SCAN's stress across it was over 0.3 GPa and so reset that. HSE06, also in our DFT code, ran on the whole cell at r²SCAN's structures. Its value is its difference from r²SCAN on 4×4, added to r²SCAN's. Taking that on 3×3 instead moves the energies and shifts that are given by up to 0.03 eV. For 5 of HSE06's sites our DFT code warned that a state with a gap or unpaired electrons might lie lower, which wasn't pursued. Band edges are the bulk crystal's in the same functional, placed in the cell by the potential at its atoms. For the lower density, only each region's lowest site, and any undistorted rival of a distorted one, were relaxed again by r²SCAN in a wider cell, with spin where they had it and values on 3×3. The meshes leave a change of under about 0.03 eV between the densities unresolved. A site has spin only where a moment is given. Nothing has spin–orbit coupling.", "check_against_measurements": "This method failed its check against measurements: r²SCAN missed 14 segregation and partition energies at silicides and germanides by 0.46 eV (root mean square), against 0.28 eV for guessing zero, though nearly all of those rest on one study each and about half weren't at equilibrium. Its shifts at the lowest site missed 22 measured changes in the effective barrier, mostly at unknown densities of dopant, by 0.26 eV, against 0.29 eV for guessing no change, and had the right sign for only 11 of the 15 that were 0.1 eV or more. No measurement tested the segregation energy from the semiconductor's interior, which site is lowest, the barriers themselves, or any value in HSE06 or at the lower density.", "numerical_checks": "In 24 cases at contacts, r²SCAN single points in VASP came within 0.08 eV of our DFT code's for one segregation energy each and any shift, and a finer k-mesh moved those by up to 0.04 eV. A longer search found no lower site for that energy but for a form of Se in Si that only a dense sheet can take. A slab thinner by a fifth moved four dopants' energies at one contact by up to 0.07 eV from the semiconductor's interior and 0.13 eV from the metal's.", "limits": "This is one ordered interface at 0 K, with one dopant atom in each cell. It has no steps, dislocations, vacancies, clusters or second phases, which can dominate a real sample, and nothing tests whether so much of the dopant would dissolve.", "interface": "Calculated figures here are r²SCAN's, unless another method is named. CoSi₂ (fluorite type, space group Fm-3m, with a = 5.32 Å before straining) is laid with its (001) face on Si(001), and its [1 0 0] direction along the semiconductor's [1 0 0]. The semiconductor has r²SCAN's own lattice, and the contact is strained to fit it, by +2.4% both along that direction and across it. That leaves it under a mean tension of 3.8 GPa, which a relaxed film lacks. That stress lowers a dopant's energy inside the contact by about 0.12 eV for each 5 Å³ that it adds, and does the opposite for one that shrinks the crystal. The Si ends in a plane of 4 Si, with 2 bonds between those atoms. The next plane has 2 Co, and the one over it 8 Si. The bonds from the semiconductor to the contact, up to 1.2 times the sum of the covalent radii, are 6 Si–Co of 2.31 to 2.32 Å and 4 Si–Si of 2.37 to 2.48 Å. The slab has 30 Å of the semiconductor under 14 Å of the contact. The contact's far face is held on the strained crystal's sites, and is bare. Hydrogen closes every bond of the semiconductor's far face. The learned potential PET-MAD searched over where each crystal ends and how the two lie, with single atoms of Co and Si added or removed, and r²SCAN relaxed 10 of its lowest structures. The lowest of those was taken. Short anneals with that potential then found no lower arrangement of the same atoms. The search may have missed a lower structure, and kept only abrupt ones, so any mixing or further reaction of the two crystals is left out. The structure wasn't compared with a measured one.", "definitions": "The segregation energy is that of the cell with Al on the lowest site found at the interface, less that with it on the lowest found in one side's interior, both in place of Si. It is negative where the dopant prefers the interface, which reaches from about 3.8 Å under the boundary to 3.8 Å over it. The boundary is the height at which Si, below, meets CoSi₂. The energies in sites count from that lowest site at the interface. Every cell is neutral and has one dopant, so in an interior too the dopants form a sheet. Its carriers can pass to the other side, 1 to 2 nm away, so that reference isn't a bulk crystal's at a set Fermi level. The shift is the doped cell's barrier for electrons less the clean cell's, from the electrostatic potential at the deep atoms of each side, so that it includes any band bending in the first 1 to 2 nm. The barrier for holes changes by as much the other way. A barrier lies between the Fermi level and a band edge of bulk Si, and is negative where the Fermi level is in that band. Al was also tried in place of Co or as an interstitial, with DFT only where the potential put that near the lowest. Sites that replace different atoms are compared at the chemical potentials that the crystals Si and CoSi₂ set.", "warnings": ["In r²SCAN the fit leaves CoSi₂ under a mean tension of 3.8 GPa, which can move a misfitting dopant's energy there by tenths of an eV from a relaxed film's.", "Some of these results are doubtful; see the notes after them."], "dopant_density_in_1e14_per_cm2": 1.69, "segregation_energy_eV": {"from the interior of Si": {"r2SCAN": -1.17, "HSE06": -1.39}, "from the interior of CoSi₂": {"r2SCAN": -0.21, "HSE06": -0.28}}, "electron_barrier_shift_eV": {"r2SCAN": 0.03, "HSE06": 0.03}, "lowest_site_at_the_interface": {"relaxed_in": "r2SCAN", "place": "the second atomic layer of CoSi₂", "sort": "in place of Si", "height_over_the_boundary_A": 1.7, "neighbours": "3 Co at 2.37 to 2.39 Å and 3 Si at 2.66 to 2.67 Å", "replaces_atom": 109}, "partition_energy_eV": {"inside CoSi₂ less inside Si": {"r2SCAN": -0.96, "HSE06": -1.11}}, "barriers_eV": {"r2SCAN": {"clean": {"for electrons": 0.59, "for holes": 0.19}, "doped": {"for electrons": 0.62, "for holes": 0.16}}, "HSE06": {"clean": {"for electrons": 0.81, "for holes": 0.35}, "doped": {"for electrons": 0.84, "for holes": 0.32}}}, "at_a_lower_density_in_r2SCAN": {"dopant_density_in_1e14_per_cm2": 0.84, "segregation_energy_eV": {"from the interior of Si": -1.14, "from the interior of CoSi₂": -0.26}, "electron_barrier_shift_eV": 0.0, "neighbours_at_the_interface": "3 Co at 2.37 to 2.39 Å and 1 Si at 2.66 Å"}, "sites": [{"relaxed_in": "r2SCAN", "place": "the interior of Si", "sort": "in place of Si", "height_over_the_boundary_A": -14.0, "neighbours": "4 Si at 2.42 Å", "replaces_atom": 54, "counts_as_the_interface": false, "energy_eV": {"r2SCAN": 1.17, "HSE06": 1.39}, "raises_the_upper_ends_levels_against_the_lowers_by_eV": {"r2SCAN": -0.18}}, {"relaxed_in": "r2SCAN", "place": "the seventh atomic layer of Si", "sort": "in place of Si", "height_over_the_boundary_A": -8.6, "neighbours": "4 Si at 2.42 to 2.43 Å", "replaces_atom": 58, "counts_as_the_interface": false, "energy_eV": {"r2SCAN": 1.13}, "raises_the_upper_ends_levels_against_the_lowers_by_eV": {"r2SCAN": -0.16}}, {"relaxed_in": "r2SCAN", "place": "the third atomic layer of Si", "sort": "in place of Si", "height_over_the_boundary_A": -3.1, "neighbours": "4 Si at 2.41 to 2.42 Å", "replaces_atom": 86, "counts_as_the_interface": true, "energy_eV": {"r2SCAN": 0.91, "HSE06": 1.05}, "electron_barrier_shift_eV": {"r2SCAN": 0.19, "HSE06": 0.33}}, {"relaxed_in": "r2SCAN", "place": "the first atomic layer of Si", "sort": "in place of Si", "height_over_the_boundary_A": -0.6, "neighbours": "2 Co at 2.40 Å and 4 Si at 2.49 to 2.55 Å", "replaces_atom": 88, "counts_as_the_interface": true, "energy_eV": {"r2SCAN": 0.39}, "electron_barrier_shift_eV": {"r2SCAN": 0.08}}, {"relaxed_in": "r2SCAN", "place": "the second atomic layer of CoSi₂", "sort": "in place of Si", "height_over_the_boundary_A": 1.7, "neighbours": "3 Co at 2.37 to 2.39 Å and 3 Si at 2.66 to 2.67 Å", "replaces_atom": 109, "counts_as_the_interface": true, "energy_eV": {"r2SCAN": 0.0, "HSE06": 0.0}, "electron_barrier_shift_eV": {"r2SCAN": 0.03, "HSE06": 0.03}}, {"relaxed_in": "r2SCAN", "place": "the second atomic layer of CoSi₂", "sort": "in place of Si", "height_over_the_boundary_A": 1.7, "neighbours": "2 Co at 2.38 to 2.42 Å and 1 Si at 2.44 Å", "replaces_atom": 101, "counts_as_the_interface": true, "energy_eV": {"r2SCAN": 0.02, "HSE06": 0.12}, "electron_barrier_shift_eV": {"r2SCAN": 0.06, "HSE06": 0.08}}, {"relaxed_in": "r2SCAN", "place": "the second atomic layer of CoSi₂", "sort": "in place of Si", "height_over_the_boundary_A": 1.8, "neighbours": "4 Co at 2.36 to 2.41 Å and 5 Si at 2.50 to 2.65 Å", "replaces_atom": 108, "counts_as_the_interface": true, "energy_eV": {"r2SCAN": 0.24}, "electron_barrier_shift_eV": {"r2SCAN": 0.04}}, {"relaxed_in": "r2SCAN", "place": "the second atomic layer of CoSi₂", "sort": "in place of Si", "height_over_the_boundary_A": 1.9, "neighbours": "3 Co at 2.34 to 2.37 Å and 1 Si at 2.59 Å", "replaces_atom": 102, "counts_as_the_interface": true, "energy_eV": {"r2SCAN": 0.04}, "electron_barrier_shift_eV": {"r2SCAN": 0.0}}, {"relaxed_in": "r2SCAN", "place": "the interior of CoSi₂", "sort": "in place of Si", "height_over_the_boundary_A": 9.6, "neighbours": "4 Co at 2.39 Å and 2 Si at 2.62 to 2.63 Å", "replaces_atom": 139, "counts_as_the_interface": false, "energy_eV": {"r2SCAN": 0.21, "HSE06": 0.28}}], "change_in_an_electrons_potential_energy": {"about": "In r²SCAN, with the dopant on that lowest site: the median over the other atoms in slices of 4 Å, against the deep atoms of Si.", "height_over_the_boundary_A": [-30, -26, -22, -18, -14, -10, -6, -2, 2, 6, 10, 13], "eV": [0.0, 0.0, 0.0, 0.0, 0.0, 0.0, 0.0, 0.0, 0.05, -0.01, -0.02, -0.03]}, "structures": {"about": "Cartesian positions in Å, both relaxed in r²SCAN. The doped one has the lowest site at the interface, and began from PET-MAD's relaxed structure. Atoms count from 1.", "cell": [[7.6993, 0.0, 0.0], [0.0, 7.6993, 0.0], [0.0, 0.0, 59.4562]], "boundary_z": 38.17, "held_atoms": [1, 2, 9, 10, 17, 18, 25, 26, 33, 34, 35, 36, 37, 38, 39, 40, 144, 145, 146, 152, 153, 154, 160, 161, 162, 168, 169, 170], "clean": ["Si 3.557 3.856 7.873", "Si 3.905 5.781 9.158", "Si 5.825 1.931 10.518", "Si 5.788 3.856 11.878", "Si 0.014 0.006 13.238", "Si 0.016 1.931 14.600", "Si 1.941 5.781 15.961", "Si 1.941 0.007 17.323", "Si 3.557 0.006 7.874", "Si 3.905 1.931 9.159", "Si 5.825 5.781 10.518", "Si 5.788 0.006 11.878", "Si 0.014 3.856 13.239", "Si 0.016 5.781 14.600", "Si 1.941 1.931 15.961", "Si 1.941 3.856 17.321", "Si 7.406 3.856 7.874", "Si 0.055 5.781 9.159", "Si 1.976 1.931 10.518", "Si 1.939 3.856 11.878", "Si 3.863 0.007 13.238", "Si 3.866 1.931 14.600", "Si 5.791 5.781 15.961", "Si 5.790 0.007 17.323", "Si 7.406 0.007 7.874", "Si 0.055 1.931 9.159", "Si 1.976 5.781 10.518", "Si 1.939 0.006 11.878", "Si 3.863 3.856 13.239", "Si 3.866 5.781 14.600", "Si 5.791 1.931 15.961", "Si 5.790 3.856 17.321", "H 2.083 3.855 7.671", "H 4.123 3.855 6.500", "H 2.083 0.006 7.673", "H 4.122 0.007 6.500", "H 0.273 3.855 6.500", "H 5.933 3.857 7.672", "H 5.933 0.007 7.671", "H 0.273 0.007 6.500", "Si 3.866 3.856 18.682", "Si 3.866 5.780 20.045", "Si 5.790 1.933 21.406", "Si 5.790 3.856 22.771", "Si 0.016 0.007 24.124", "Si 0.016 1.927 25.491", "Si 1.940 5.788 26.851", "Si 1.940 0.006 28.226", "Si 3.865 3.859 29.555", "Si 3.866 0.007 18.684", "Si 3.866 1.933 20.045", "Si 5.790 5.780 21.406", "Si 5.790 0.007 22.764", "Si 0.016 3.856 24.133", "Si 0.016 5.786 25.489", "Si 1.940 1.925 26.853", "Si 1.940 3.858 28.199", "Si 3.865 0.006 29.593", "Si 0.016 3.856 18.682", "Si 0.016 5.780 20.045", "Si 1.941 1.933 21.406", "Si 1.941 3.856 22.771", "Si 3.865 0.007 24.124", "Si 3.865 1.927 25.491", "Si 5.790 5.788 26.851", "Si 5.790 0.006 28.226", "Si 0.016 3.859 29.555", "Si 0.016 0.007 18.684", "Si 0.016 1.933 20.045", "Si 1.941 5.780 21.406", "Si 1.941 0.007 22.764", "Si 3.865 3.856 24.133", "Si 3.865 5.786 25.490", "Si 5.790 1.925 26.853", "Si 5.790 3.858 28.199", "Si 0.016 0.006 29.593", "Si 3.865 5.761 30.938", "Si 5.790 1.959 32.291", "Si 5.790 3.851 33.711", "Si 0.015 0.000 34.945", "Si 0.015 1.873 36.401", "Si 1.940 6.361 37.618", "Si 3.865 1.953 30.931", "Si 5.790 5.756 32.300", "Si 5.790 0.013 33.601", "Si 0.015 3.849 35.095", "Si 0.015 5.826 36.381", "Si 1.940 1.075 37.645", "Si 0.016 5.761 30.938", "Si 1.940 1.958 32.291", "Si 1.940 3.851 33.711", "Si 3.865 0.000 34.945", "Si 3.865 1.873 36.401", "Si 5.790 6.361 37.619", "Si 0.016 1.953 30.932", "Si 1.940 5.756 32.300", "Si 1.940 0.013 33.601", "Si 3.865 3.849 35.095", "Si 3.865 5.827 36.380", "Si 5.790 1.075 37.645", "Si 5.792 5.860 39.940", "Si 3.865 7.671 40.126", "Co 1.940 3.902 41.132", "Si 3.865 3.863 42.520", "Si 1.940 5.732 42.592", "Co 0.015 1.969 43.853", "Co 3.865 1.752 38.726", "Si 5.790 1.854 39.991", "Si 3.865 3.625 39.972", "Co 1.940 7.674 41.364", "Si 3.865 0.022 42.622", "Si 1.940 1.966 42.557", "Co 0.015 5.757 43.863", "Si 1.939 5.860 39.940", "Si 0.015 7.670 40.125", "Co 5.790 3.902 41.132", "Si 0.015 3.862 42.520", "Si 5.789 5.732 42.592", "Co 3.865 1.969 43.853", "Co 0.015 1.753 38.726", "Si 1.940 1.854 39.990", "Si 0.015 3.625 39.971", "Co 5.790 7.674 41.364", "Si 0.015 0.023 42.622", "Si 5.790 1.966 42.557", "Co 3.865 5.757 43.863", "Si 1.940 1.945 45.166", "Si 0.015 3.859 45.186", "Co 5.790 0.016 46.464", "Si 1.940 5.786 45.166", "Si 0.015 0.015 45.166", "Co 5.790 3.866 46.477", "Si 5.790 1.945 45.166", "Si 3.865 3.859 45.186", "Co 1.940 0.016 46.464", "Si 5.790 5.786 45.166", "Si 3.865 0.015 45.166", "Co 1.940 3.866 46.477", "Si 0.015 0.023 47.770", "Si 5.790 1.938 47.780", "Co 3.865 5.795 49.073", "Si 5.789 5.793 50.374", "Si 3.865 0.018 50.376", "Co 1.940 3.868 51.663", "Si 3.865 3.868 52.956", "Si 1.940 5.793 52.956", "Si 0.015 3.866 47.774", "Si 5.790 5.790 47.776", "Co 3.865 1.942 49.078", "Si 5.789 1.942 50.372", "Si 3.865 3.868 50.377", "Co 1.940 0.018 51.663", "Si 3.865 0.019 52.956", "Si 1.940 1.943 52.956", "Si 3.865 0.023 47.770", "Si 1.940 1.938 47.780", "Co 0.015 5.795 49.073", "Si 1.940 5.793 50.374", "Si 0.015 0.018 50.376", "Co 5.789 3.868 51.663", "Si 0.015 3.868 52.956", "Si 5.790 5.793 52.956", "Si 3.865 3.866 47.774", "Si 1.940 5.790 47.775", "Co 0.015 1.942 49.078", "Si 1.940 1.942 50.372", "Si 0.015 3.868 50.377", "Co 5.789 0.018 51.663", "Si 0.015 0.019 52.956", "Si 5.790 1.943 52.956"], "doped": ["Si 3.557 3.856 7.835", "Si 3.905 5.781 9.120", "Si 5.825 1.930 10.480", "Si 5.789 3.855 11.841", "Si 0.014 0.005 13.202", "Si 0.017 1.929 14.564", "Si 1.942 5.779 15.925", "Si 1.942 0.004 17.288", "Si 3.557 0.006 7.835", "Si 3.905 1.931 9.120", "Si 5.825 5.780 10.480", "Si 5.789 0.005 11.841", "Si 0.014 3.854 13.202", "Si 0.017 5.779 14.564", "Si 1.942 1.928 15.925", "Si 1.942 3.853 17.287", "Si 7.406 3.856 7.835", "Si 0.055 5.781 9.120", "Si 1.976 1.930 10.480", "Si 1.939 3.855 11.841", "Si 3.864 0.005 13.202", "Si 3.867 1.929 14.564", "Si 5.792 5.779 15.925", "Si 5.792 0.004 17.288", "Si 7.406 0.007 7.835", "Si 0.055 1.931 9.120", "Si 1.976 5.780 10.480", "Si 1.939 0.005 11.840", "Si 3.864 3.854 13.202", "Si 3.867 5.779 14.564", "Si 5.792 1.928 15.925", "Si 5.792 3.853 17.287", "H 2.083 3.855 7.633", "H 4.123 3.855 6.462", "H 2.083 0.006 7.634", "H 4.122 0.007 6.462", "H 0.273 3.855 6.462", "H 5.933 3.857 7.633", "H 5.933 0.007 7.632", "H 0.273 0.007 6.462", "Si 3.867 3.853 18.648", "Si 3.867 5.776 20.011", "Si 5.792 1.928 21.373", "Si 5.792 3.851 22.739", "Si 0.017 0.001 24.093", "Si 0.018 1.921 25.460", "Si 1.942 5.781 26.821", "Si 1.942 -0.001 28.197", "Si 3.867 3.849 29.527", "Si 3.867 0.003 18.650", "Si 3.867 1.929 20.011", "Si 5.792 5.775 21.373", "Si 5.792 0.002 22.732", "Si 0.017 3.851 24.102", "Si 0.018 5.780 25.459", "Si 1.942 1.918 26.822", "Si 1.942 3.850 28.170", "Si 3.867 -0.002 29.565", "Si 0.017 3.853 18.648", "Si 0.017 5.776 20.011", "Si 1.942 1.929 21.373", "Si 1.942 3.851 22.739", "Si 3.867 0.001 24.093", "Si 3.867 1.921 25.460", "Si 5.792 5.781 26.821", "Si 5.792 -0.001 28.197", "Si 0.017 3.849 29.526", "Si 0.017 0.003 18.650", "Si 0.017 1.929 20.011", "Si 1.942 5.775 21.373", "Si 1.942 0.002 22.732", "Si 3.867 3.851 24.102", "Si 3.867 5.780 25.459", "Si 5.792 1.918 26.822", "Si 5.792 3.850 28.170", "Si 0.017 -0.002 29.565", "Si 3.867 5.753 30.910", "Si 5.791 1.948 32.267", "Si 5.791 3.844 33.684", "Si 0.017 -0.011 34.924", "Si 0.016 1.866 36.374", "Si 1.935 6.348 37.608", "Si 3.867 1.943 30.906", "Si 5.792 5.746 32.271", "Si 5.792 -0.001 33.576", "Si 0.017 3.841 35.067", "Si 0.017 5.813 36.361", "Si 1.930 1.062 37.626", "Si 0.017 5.752 30.908", "Si 1.942 1.948 32.267", "Si 1.942 3.844 33.684", "Si 3.866 -0.009 34.920", "Si 3.865 1.863 36.372", "Si 5.798 6.347 37.608", "Si 0.017 1.943 30.906", "Si 1.941 5.746 32.271", "Si 1.940 0.000 33.576", "Si 3.866 3.843 35.070", "Si 3.866 5.819 36.365", "Si 5.800 1.062 37.626", "Si 5.737 5.846 39.940", "Si 3.865 7.662 40.117", "Co 1.898 3.907 41.163", "Si 3.864 3.872 42.504", "Si 1.936 5.743 42.588", "Co 0.015 1.968 43.857", "Co 3.865 1.678 38.666", "Si 5.762 1.884 39.960", "Al 3.865 3.755 39.849", "Co 1.931 7.679 41.344", "Si 3.864 0.035 42.611", "Si 1.940 1.975 42.541", "Co 0.015 5.771 43.868", "Si 1.993 5.847 39.940", "Si 0.015 7.727 40.124", "Co 5.831 3.906 41.163", "Si 0.015 3.866 42.534", "Si 5.794 5.743 42.588", "Co 3.864 1.972 43.849", "Co 0.015 1.750 38.700", "Si 1.967 1.883 39.960", "Si 0.015 3.606 39.963", "Co 5.797 7.678 41.344", "Si 0.015 0.029 42.621", "Si 5.788 1.975 42.541", "Co 3.865 5.774 43.861", "Si 1.942 1.952 45.160", "Si 0.015 3.865 45.183", "Co 5.789 0.024 46.465", "Si 1.943 5.794 45.166", "Si 0.015 0.023 45.170", "Co 5.788 3.873 46.473", "Si 5.786 1.952 45.160", "Si 3.864 3.868 45.173", "Co 1.940 0.024 46.465", "Si 5.786 5.794 45.166", "Si 3.865 0.024 45.164", "Co 1.941 3.873 46.473", "Si 0.015 0.025 47.770", "Si 5.788 1.947 47.778", "Co 3.865 5.798 49.073", "Si 5.789 5.793 50.373", "Si 3.865 0.021 50.374", "Co 1.940 3.868 51.663", "Si 3.865 3.868 52.956", "Si 1.940 5.793 52.956", "Si 0.015 3.870 47.772", "Si 5.790 5.796 47.775", "Co 3.864 1.945 49.077", "Si 5.789 1.943 50.371", "Si 3.865 3.871 50.373", "Co 1.940 0.018 51.663", "Si 3.865 0.019 52.956", "Si 1.940 1.943 52.956", "Si 3.864 0.026 47.769", "Si 1.941 1.947 47.778", "Co 0.015 5.799 49.073", "Si 1.940 5.793 50.373", "Si 0.015 0.022 50.373", "Co 5.789 3.868 51.663", "Si 0.015 3.868 52.956", "Si 5.790 5.793 52.956", "Si 3.864 3.868 47.770", "Si 1.939 5.796 47.775", "Co 0.015 1.945 49.076", "Si 1.940 1.943 50.371", "Si 0.015 3.872 50.373", "Co 5.789 0.018 51.663", "Si 0.015 0.019 52.956", "Si 5.790 1.943 52.956"]}, "notes_on_the_results": {"warnings": ["On some of the other sites r²SCAN's Fermi level reaches a band edge, which limits their shifts."]}, "run_times": ["r²SCAN relaxation in our DFT code, 26 runs (170 to 340 atoms): 180 to 549 s each on 16 vCPUs (AMD EPYC).", "search of the dopant's sites with the learned potential PET-MAD (170 atoms): 506 s on 16 vCPUs (Intel Xeon).", "r²SCAN single point in our DFT code, 30 runs (2 to 340 atoms): 3 to 727 s each on 16 vCPUs (AMD EPYC, Intel Xeon).", "HSE06 single point in our DFT code, 12 runs (170 atoms): 322 to 566 s each on 32 vCPUs (AMD EPYC).", "r²SCAN band edges of a bulk crystal in our DFT code, 2 runs (2 atoms): 5 s each on 16 vCPUs (AMD EPYC).", "HSE06 band edges of a bulk crystal in our DFT code (2 atoms): 7 s on 16 vCPUs (AMD EPYC)."]}